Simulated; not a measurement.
{"formula": "Ba2PdF6", "space_group": "Cmce", "property": "orbital make-up of the electronic states", "method": {"name": "r²SCAN, with Löwdin's projections of the states", "program": "our DFT code", "known_error": "In our tests on 61 crystals, our DFT code and VASP agreed within 0.05 eV on a centre and 1 point on a share nine times in ten, but another choice of orbitals often changes a share by 10 to 60% of itself, and typically moves a centre by 0.1 eV, or by 0.3 for an early metal's d and 0.7 for a metal's p."}, "notes": ["Our DFT code projects the states on free atoms' orbitals, made orthogonal by Löwdin's method, and our own script averages over energy, so counts and shares are approximate.", "A shell's centre is the mean energy of the middle 80% of its filled states, over all its element's atoms, and its marks are the means around their 10% and 90% points. Its count includes its share of the bonds, so a formally empty shell has one too.", "What a shell has below the lowest energy that is counted, as in the 2s bands of N, O and F, is left out, so its count can be short.", "Energies are from the valence-band top, and states are counted down to −12 eV, or −17 for Ba 5p. A shell may have gaps between its marks, so its centre is a mean and needn't be a level. Weight in a distant band can pull a mark far out, and the centre too.", "The shares of the highest filled and the lowest empty state are means over any states that are degenerate with them. Those within 0.3 eV can differ, since a flatter band nearby can outweigh that state.", "The rest of the states lies in shells that aren't named, such as most elements' outer s, or in no orbital, as between the atoms. Most metals' empty p shells aren't projected on, so their neighbours' counts and shares take in part of that weight.", "The empty d shell of Ba is projected on for the shares, and not for the counts.", "The d shell of Ba is wide enough to take in part of the neighbours' states, so its weight in the filled states can be too high.", "These states are calculated without spin–orbit coupling, which would split Ba 5p.", "The remaining notes are on the crystal's structure and ground state.", "In our tests on compounds of Rh, Ir, Pd, Pt or Au with oxygen or a halogen, the gap in r²SCAN was typically 30 to 50% narrower than HSE06's, which may itself be too wide."], "values": {"filled_shells": {"Ba 5p": {"electrons_per_atom": 5.9, "centre_eV": -10.62, "lower_mark_eV": -10.8, "upper_mark_eV": -9.2}, "Pd 4d": {"electrons_per_atom": 8.4, "centre_eV": -1.13, "lower_mark_eV": -5.2, "upper_mark_eV": -0.1}, "F 2p": {"electrons_per_atom": 5.7, "centre_eV": -3.61, "lower_mark_eV": -5.2, "upper_mark_eV": -2.5}}, "shares_within_0.3_eV_of_the_valence_band_top_percent": {"Pd 4d": 79, "F 2p": 15, "Ba 5d": 1, "the rest": 5}, "shares_within_0.3_eV_of_the_conduction_band_bottom_percent": {"Pd 4d": 62, "F 2p": 30, "Ba 5d": 2, "the rest": 6}, "shares_of_the_highest_filled_state_percent": {"Pd 4d": 73, "F 2p": 18, "the rest": 9}, "shares_of_the_lowest_empty_state_percent": {"Pd 4d": 62, "F 2p": 29, "Ba 5d": 3, "the rest": 6}}, "structure": {"cell": {"a": 17.075, "b": 6.201, "c": 6.196}, "sites": [["Ba", "8d", 0.3396, 0, 0], ["Pd", "4a", 0, 0, 0], ["F", "8e", 0.25, 0.2442, 0.25], ["F", "16g", 0.0826, 0.1581, 0.8416]], "relaxed_in": "r²SCAN", "starting_structure": "a measured one from the Crystallography Open Database"}, "ground_state": {"method": "r²SCAN", "program": "our DFT code", "energy_above_hull_meV_per_atom": 0, "magnetic_order": "none"}, "notes_on_the_results": {"notes": ["The highest energy at which Ba 5p holds most of the states is −10.37 eV, and the next band begins 4.45 eV above that."]}, "run_times": {"this_property": ["Our DFT code, r²SCAN single point with density of states, 2 runs (18 atoms, 100 k-points, 900-point k-mesh for the density of states): 18 to 41 s each on 16 vCPUs.", "Of these, the runs added for the analysis of the shells used 4.8 vCPU-minutes.", "Of these, the runs added for the analysis of the band edges used 11 vCPU-minutes."]}}